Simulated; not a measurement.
{"formula": "Ni2ZrSi", "space_group": "Cmcm", "property": "electric field gradients and quadrupole couplings", "method": {"name": "r²SCAN", "program": "our DFT code", "known_error": "In our tests on 74 crystals, 83 quadrupole couplings of various elements lay typically 10% from the measured ones, and within 25% four times in five, though small ones can be far off."}, "notes": ["The gradients are for atoms at rest. Vzz is the tensor's principal value of largest size. A coupling is the size of eQVzz/h, for the isotope's tabulated quadrupole moment Q (Stone, IAEA, INDC(NDS)-0833, 2021).", "The gradient at Ni is less sure than the known error says. In our repeats of gradients over 0.3 × 10²¹ V/m² that passed our other checks, our DFT code's and VASP's sizes differed by over a quarter at 17 of 48 sites of Ni and 12 of 44 of Ir, against 4% of all others."], "caution": "Some of these results are doubtful; see the notes after them.", "values": {"sites": {"Ni": {"Vzz_1e21_V_per_m2": -1.85, "asymmetry": 0.4, "Vzz_axis": "at 88° to its shortest bond (to Si)", "isotope": "61Ni", "quadrupole_coupling_size_MHz": 7.26, "highest_NQR_line_MHz": 3.72}, "Zr": {"Vzz_1e21_V_per_m2": 4.51, "asymmetry": 0.15, "isotope": "91Zr", "quadrupole_coupling_size_MHz": 19.2, "highest_NQR_line_MHz": 5.73}, "Si": {"Vzz_1e21_V_per_m2": 1.2, "asymmetry": 0.07}}}, "structure": {"cell": {"a": 3.683, "b": 9.332, "c": 6.352}, "sites": [["Ni", "8f", 0, 0.1415, 0.0529], ["Zr", "4c", 0, 0.4337, 0.25], ["Si", "4c", 0, 0.7184, 0.25]], "relaxed_in": "r²SCAN", "starting_structure": "a calculated one from the Alexandria database"}, "ground_state": {"method": "r²SCAN", "program": "our DFT code", "energy_above_hull_meV_per_atom": 67, "magnetic_order": "none"}, "notes_on_the_results": {"notes": ["By Löwdin's projections, Ni's d orbitals hold 8.84 electrons, and dxy + dx²−y² − (dxz + dyz)/2 − dz² is −0.03, with z along the axis of Vzz. These counts move charge from anions to cations, so they compare only between sites with like neighbours, and to about 0.03 electron. A positive imbalance makes Vzz more positive, but uneven p orbitals, which aren't counted, often outweigh it.", "At Zr and Si, a coarser mesh of k-points may change the gradient by up to a quarter, or by 0.04 × 10²¹ V/m² where it is small."]}, "run_times": {"this_property": ["Our DFT code, r²SCAN single point with electric field gradients, 2 runs (8 atoms): 14 s (1,764 k-points) and 27 s (3,888 k-points) on 16 vCPUs (Intel Xeon).", "Our DFT code, r²SCAN single point (8 atoms, 800 k-points): 46 s on 4 vCPUs (Intel Xeon).", "Together these used 14 vCPU-minutes."]}}